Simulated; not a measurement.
{"formula": "NbW5", "space_group": "Cmmm", "property": "orbital make-up of the electronic states", "method": {"name": "r²SCAN, with Löwdin's projections of the states", "program": "our DFT code", "known_error": "In our tests on 61 crystals, our DFT code and VASP agreed within 0.05 eV on a centre and 1 point on a share nine times in ten, but another choice of orbitals often changes a share by 10 to 60% of itself, and typically moves a centre by 0.1 eV, or by 0.3 for an early metal's d and 0.7 for a metal's p."}, "notes": ["Our DFT code projects the states on free atoms' orbitals, made orthogonal by Löwdin's method, and our own script averages over energy, so counts and shares are approximate.", "A shell's centre is the mean energy of the middle 80% of its filled states, over all its element's atoms, and its marks are the means around their 10% and 90% points. Its count includes its share of the bonds, so a formally empty shell has one too.", "Energies are from the Fermi level, and states are counted down to −17 eV. A shell may have gaps between its marks, so its centre is a mean and needn't be a level. Weight in a distant band can pull a mark far out, and the centre too.", "Densities of states are of both spins, and are converged to about 5%, except beside narrow peaks and in dips. Those at the Fermi level are averaged over about 0.1 eV, so beside a steep edge they take in its tail.", "The rest of the states lies in shells that aren't named, such as most elements' outer s, or in no orbital, as between the atoms. Most metals' empty p shells aren't projected on, so their neighbours' counts and shares take in part of that weight.", "These states are calculated without spin–orbit coupling, which would split W 5d."], "structure": {"cell": {"a": 4.507, "b": 9.567, "c": 4.507}, "sites": [["Nb", "2a", 0, 0, 0], ["W", "2c", 0.5, 0, 0.5], ["W", "4i", 0, 0.3316, 0], ["W", "4j", 0, 0.1678, 0.5]], "relaxed_in": "r²SCAN", "starting_structure": "a calculated one from the Alexandria database"}, "values": {"filled_shells": {"Nb 4d": {"electrons_per_atom": 4.3, "centre_eV": -2.72, "lower_mark_eV": -5.2, "upper_mark_eV": -1.0}, "W 5d": {"electrons_per_atom": 4.9, "centre_eV": -2.88, "lower_mark_eV": -5.0, "upper_mark_eV": -1.1}}, "states_at_the_fermi_level_per_eV_per_atom": 0.37, "mean_states_per_eV_per_atom_in_ranges_from_the_fermi_level": {"−1.5 to 0 eV": 0.69, "−0.3 to 0 eV": 0.34, "0 to 0.3 eV": 0.37, "0 to 1.5 eV": 0.56}, "shares_at_the_fermi_level_percent": {"W 5d": 64, "Nb 4d": 16, "the rest": 19}, "states_at_the_fermi_level_per_eV_per_atom_of_its_element": {"Nb 4d": 0.36, "W 5d": 0.29}}, "ground_state": {"method": "r²SCAN", "program": "our DFT code", "energy_above_hull_meV_per_atom": 0, "magnetic_order": "none"}, "notes_on_the_results": {"notes": ["Within 1.5 eV of the Fermi level the density of states, per eV and atom and averaged over about 0.1 eV, is highest (1.47) at the lower end of that range. Within 1.5 eV of the Fermi level it is lowest (0.32) at −0.25 eV."]}, "run_times": {"this_property": ["Our DFT code, r²SCAN single point with density of states (6 atoms, 648 k-points, 3,840-point k-mesh for the density of states): 17 s on 16 vCPUs (AMD EPYC)."]}}